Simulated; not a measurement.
{"formula": "PtAgSb", "space_group": "F-43m", "property": "optical response and colour of a metal", "method": {"name": "r²SCAN", "program": "dft", "known_error": "In our tests on 21 metals, its reflectance near 633 nm missed the measured one by 4 percentage points in the median, but by 19 to 28 in copper, TiN and AuAl₂, and in an earlier test by 38 in VN."}, "notes": ["The spectrum is that of independent particles, without local fields or spin–orbit coupling. The free electrons' damping isn't calculated, but taken as 0.1 eV. The transitions between bands are smeared by 0.1 eV, and their lifetimes, which would smooth peaks and dips, are left out.", "A reflectance is a flat surface's at normal incidence, and the colour is that of its mirror reflection in daylight. They and ε are means over polarisations. The film is free-standing and has that mean ε, and the sunlight is AM1.5G. The sphere is far smaller than the wavelength, and a value for a range is a mean over photon energy. The dip is the lowest clear local minimum from 390 to 750 nm, and its place is only rough.", "r²SCAN puts the filled d bands of Ag too high, so any transitions from them begin too low, in a true metal by some tenths of an eV.", "The lowest plasmon is taken as the first energy at which ε₁ rises through zero with an ε₂ under 2, or under 5 if that zero is sharp. The strongest peak of energy loss can lie far higher. Over 8 eV ε₁ often grazes zero, so the plasmon can be many eV wide, and another zero could have counted. Its energy hasn't been tested against measurement."], "values": {"unscreened_plasma_energy_of_free_electrons_eV": 6.82, "lowest_plasmon_eV": 13.1, "interband_onset_eV": null, "reflectance_percent": {"450 nm": 33, "550 nm": 35, "633 nm": 73, "650 nm": 76}, "permittivity_at_633_nm": {"ε1": -6.9, "ε2": 3.8}, "dip_in_reflectance": {"wavelength_nm": 490, "reflectance_percent": 27}, "interband_ε2": {"0.5 eV": 16, "0.75 eV": 48, "1 eV": 29, "1.25 eV": 12, "1.5 eV": 6.6, "2 eV": 3.2, "3 eV": 9.8, "5 eV": 5.2}, "plasmonic_quality_−ε1/ε2_at_633_nm": 1.8, "colour_CIELAB": {"L*": 71, "a*": 26, "b*": 13, "C*": 29}, "sunlight_absorbed_by_an_opaque_piece_percent": 32, "daylight_through_a_10_nm_film_percent": 62, "absorption_of_a_small_sphere_in_water_um2_per_um3": {"400 to 700 nm": 29, "700 to 1350 nm": 3.1}, "mean_interband_ε2_from_800_to_2500_nm": 24}, "structure": {"cell": {"a": 6.315}, "sites": [["Pt", "4a", 0, 0, 0], ["Ag", "4c", 0.25, 0.25, 0.25], ["Sb", "4d", 0.75, 0.75, 0.75]], "relaxed_in": "r²SCAN", "starting_structure": "a calculated one from the Alexandria database"}, "ground_state": {"method": "r²SCAN", "program": "dft", "energy_above_hull_meV_per_atom": 100, "magnetic_order": "none"}, "notes_on_the_results": {"notes": ["The mean ε₁ first rises through zero at 2.33 eV, but with an ε₂ of 4.8 that is too damped to count as a plasmon. With such a loss a zero counts only if its width is under a fifth of its energy, and this one's width is 0.76 eV. The lowest zero that is sharp, or has little loss, is the plasmon at 13.10 eV.", "Up to 8 eV, the mean ε₂ of the transitions between bands has local peaks of 49 at 0.8 eV, 13 at 3.6 eV and 7.0 at 5.9 eV. It is already over 1 at 0.3 eV, the lowest energy that is looked at, so no onset is given. A clear window, in which it stays under 1 just above the plasmon, is looked for only where the plasmon lies under 5 eV.", "Between 0.5 and 5 eV, a small sphere of it in water absorbs with its most prominent peak at 2.10 eV, where its cross-section for each volume is 58 μm² per μm³ and ε is −3.7 + 3.9i. By 5 eV that cross-section has risen further, to 72. The sphere's plasmon needs ε₁ near −3.5 and a small ε₂."]}, "run_times": {"this_property": ["r²SCAN single point with independent-particle optics (3 atoms, 1,024 k-points, 51 bands, k·p interpolation between the k-points): 26 s on 4 vCPUs (Intel Xeon)."]}}